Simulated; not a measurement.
{"formula": "Ti2O", "space_group": "Cmcm", "property": "Bader charges", "method": {"name": "r²SCAN, with Bader's analysis of the density", "program": "our DFT code", "known_error": "In our tests on over 100 crystals, our DFT code's and VASP's mean charges of an element differed by 0.01 e in the median, and by about 0.3 e at most, in perchlorates, where our DFT code's match a calculation with all the electrons."}, "notes": ["Sites are numbered by element in the order of the structure's list, and are given only where an element's atoms differ by 0.05 e or more.", "A Bader charge is not an oxidation state: in a salt it's usually smaller, and in an alloy it also counts how the atoms share the space.", "Our own script averages the atoms' charges, and gives any maximum of the density on a bond between two like atoms of a non-metal or metalloid to those atoms.", "Electrons between the atoms, as in an electride, count as an atom's unless the density has a maximum there."], "caution": "The crystal's structure or ground state is in some doubt; see the notes after the results.", "structure": {"cell": {"a": 2.878, "b": 11.241, "c": 4.443}, "sites": [["Ti", "4c", 0, 0.0551, 0.25], ["Ti", "4c", 0, 0.3274, 0.25], ["O", "4c", 0, 0.6881, 0.25]], "relaxed_in": "r²SCAN", "starting_structure": "a calculated one from the Open Quantum Materials Database"}, "values": {"mean_charges_e": {"Ti": 0.73, "O": -1.47}, "charges_of_unlike_sites_e": {"Ti1": 0.39, "Ti2": 1.08}, "mean_basin_volumes_Å3": {"Ti": 12.8, "O": 10.3}}, "ground_state": {"method": "r²SCAN", "program": "our DFT code", "energy_above_hull_meV_per_atom": 49, "magnetic_order": "none"}, "notes_on_the_results": {"notes": ["The remaining notes are on the crystal's structure and ground state.", "The crystal lies 49 meV per atom above another structure of this formula, one built by analogy with a form of Ti₆O₂N, in space group Pnnm.", "Another structure of this formula, one from the Materials Project in space group P-3m1, lies 42 meV per atom below the crystal."]}, "run_times": {"this_property": ["Our DFT code, r²SCAN single point with Bader charges (6 atoms, 1,296 k-points): 31 s on 4 vCPUs (AMD EPYC)."]}}